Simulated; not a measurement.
{"formula": "SrMnIrO6", "space_group": "P312", "property": "surface energy and band edges", "of": {"face": "(0 0 0 1)", "termination": "half a plane of Sr, with 3 O at 1.63 Å beneath it as cut"}, "method": {"name": "r²SCAN+U (U = 1.7 eV on Mn) on a slab, with HSE06 for the band edges that are marked so", "program": "dft", "known_error": "Magnets with a gap are untested, and on ten faces of other crystals ionisation energies were on average 0.8 eV too low in r²SCAN and 0.4 eV off in HSE06, and up to 1.7 and 1.1 too low. No slab in those tests had a U."}, "notes": ["The slab was started in the crystal's magnetic order, and no other was tried at the face.", "The band edges are the crystal's own, and leave out the face's states in the gap.", "The moments are sizes, for each element's outermost atoms, however deep those lie. Each is within a sphere whose radius is about 0.4 of its atom's shortest bond, so a change in that bond at the face changes the value by that alone.", "The cut leaves half of one plane on each side, and a face that ends in a whole plane can have very different values.", "The cut breaks 13.4 Sr–O (2.51 Å) bonds per nm², for the two new faces together.", "With a U, the d or f electrons at a face may have several states, and no other was sought.", "The slab is bare and stoichiometric. A learned potential (PET-OMat) chose its cut and starting positions, from which r²SCAN+U relaxed it, with its middle held. A reconstruction may have been missed.", "The values leave out spin–orbit coupling.", "The remaining notes are on the crystal's structure and ground state.", "The magnetic orders were compared without spin–orbit coupling, which is strong on Ir, and can change which is lowest.", "r²SCAN+U can choose the wrong magnetic order, or give one to a crystal that really has none."], "caution": "The crystal's structure or ground state is in some doubt; see the notes after the results.", "values": {"surface_energy_J_per_m2": 0.98, "ionisation_energy_eV": 3.45, "electron_affinity_eV": 2.82, "ionisation_energy_hse06_eV": 4.38, "electron_affinity_hse06_eV": 2.59, "gap_at_face_eV": 0.49, "filled_surface_states_above_valence_top_eV": 0.14, "tensile_surface_stress_averaged_over_directions_N_per_m": -0.9, "outer_atoms_move_out_from_slab_middle_A": {"Sr": -0.46}, "moment_within_spheres_of_topmost_atoms_μB": {"Mn": 2.54, "Ir": 1.06}, "their_moment_within_spheres_in_the_crystal_μB": {"Mn": 2.58, "Ir": 1.1}}, "structure": {"cell": {"a": 5.08, "c": 5.366}, "sites": [["Sr", "1a", 0, 0, 0], ["Mn", "1d", "1/3", "2/3", 0.5], ["Ir", "1f", "2/3", "1/3", 0.5], ["O", "6l", 0.0045, 0.379, 0.6961]], "relaxed_in": "r²SCAN+U (U = 1.7 eV on Mn)", "starting_structure": "a calculated one from the Alexandria database", "slab": {"atoms": 72, "thickness_A": 21.5, "surface_cell": {"a": 5.08, "b": 8.8, "gamma": 90.0}}}, "ground_state": {"method": "r²SCAN+U", "program": "dft", "energy_above_hull_meV_per_atom": 0, "magnetic_order": "antiferromagnetic"}, "notes_on_the_results": {"notes": ["The remaining notes are on the crystal's structure and ground state.", "The crystal has moments on Ir, which has no U, and in our tests on such compounds the gap in r²SCAN+U was typically a third of HSE06's."]}, "run_times": {"this_property": ["The learned potential PET-OMat, first guess at the structure, which DFT may not use (18 atoms): 11 s on 4 vCPUs (AMD EPYC).", "The learned potential PET-OMat, screening and relaxations of candidate slabs, 5 runs: from 75 s (at most 96 atoms, 1 face) to 9.3 min (at most 200 atoms, 5 faces) on 16 vCPUs, summing to 21 min.", "r²SCAN+U single point, 16 runs (spin-polarised): from 25 s (36 atoms, 8 k-points, cell with vacuum) to 13 min (90 atoms, 66 k-points, cell with vacuum) on 16 vCPUs, summing to 60 min.", "r²SCAN+U single point (18 atoms, 144 k-points, spin-polarised): 1.7 min on 4 vCPUs (Intel Xeon).", "r²SCAN+U relaxation in a fixed cell, 6 runs (spin-polarised, cell with vacuum): from 92 s (72 atoms, 15 k-points, 4 steps) to 14 min (90 atoms, 9 k-points, 11 steps) on 16 vCPUs, summing to 27 min.", "r²SCAN+U single point with band energies (72 atoms, 24 k-points, bands at 29 k-points, spin-polarised, cell with vacuum): 2.8 min on 16 vCPUs (AMD EPYC).", "r²SCAN+U single point with band energies, 2 runs (18 atoms, bands at 1 k-point, spin-polarised): 13 s (32 k-points) and 30 s (108 k-points) on 4 vCPUs (Intel Xeon).", "HSE06 single point with band energies (18 atoms, 32 k-points, bands at 1 k-point, spin-polarised): 53 s on 16 vCPUs (AMD EPYC).", "HSE06 single point, 2 runs (8 k-points, spin-polarised, cell with vacuum): 6.2 min (36 atoms) and 14 min (54 atoms) on 16 vCPUs (Intel Xeon).", "Together these used 35 vCPU-hours.", "These runs were for 4 cuts of its faces together."]}}